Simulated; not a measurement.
{"formula": "C22H16F6N4O8S2U", "space_group": "P-1", "property": "relaxed structure and formation energy", "method": {"name": "r²SCAN+rVV10", "program": "dft", "known_error": "On molecular and organic crystals with hydrogen in our tests, none with a Hubbard U, it put 14 formation energies 0.1 eV per atom below their measured enthalpies, and made volumes 5% too small, on average. Its competing phases and elements may have used any of our builds. Put on one zero, their energies agreed within 0.13 meV per atom in nine of ten, but about one magnetic run in fifty ended in another state."}, "notes": ["The values with spin–orbit coupling rest on a further run, with no atom moved. All the others leave it out. With Pa to Cm we haven't tested the coupling's effect on the formation energy against measurement, and it can differ much between functionals and between programs.", "The hull is built from a list of measured and predicted phases of these elements, in the same method. Most of those were relaxed by a learned potential and then loosely by DFT, which in a few left the potential's cell as it was.", "In our tests the cohesive energies of Th to Cm missed by up to 1 eV per atom.", "The formation energy leaves out zero-point energy, which matters with so much hydrogen.", "The cohesive energy is relative to free atoms, and not to free molecules.", "An organic compound can lie far above the hull and still keep, since its bonds change only over high barriers.", "The groups are judged by their atoms' distances, and leave out bonds to metals.", "A label such as N1 counts that element's sites, in the structure's order.", "Our list of phases has no other structure of this formula, so none was compared.", "Uranium has no stable isotope, so this crystal is radioactive.", "In a crystal of molecules, the gap in r²SCAN+rVV10 was typically 35 to 45% narrower than by G₀W₀ in our tests.", "With spin–orbit coupling a gap in r²SCAN+rVV10 is usually too narrow, so it needn't be nearer the real one than the gap without."], "structure": {"cell": {"a": 5.944, "b": 9.673, "c": 11.379, "alpha": 101.45, "beta": 93.16, "gamma": 101.38}, "sites": [["N", "2i", 0.1207, 0.9003, 0.1843], ["N", "2i", 0.2727, 0.2266, 0.9507], ["H", "2i", 0.0622, 0.3323, 0.6401], ["H", "2i", 0.1789, 0.6004, 0.9634], ["H", "2i", 0.2342, 0.5206, 0.1598], ["H", "2i", 0.3169, 0.784, 0.4715], ["H", "2i", 0.3872, 0.3894, 0.7192], ["H", "2i", 0.4417, 0.0364, 0.2024], ["H", "2i", 0.4172, 0.0307, 0.6141], ["H", "2i", 0.5049, 0.7566, 0.8992], ["U", "1a", 0, 0, 0], ["C", "2i", 0.0185, 0.2028, 0.7741], ["C", "2i", 0.0491, 0.753, 0.3293], ["C", "2i", 0.2425, 0.2658, 0.8445], ["C", "2i", 0.2471, 0.3436, 0.3925], ["C", "2i", 0.2642, 0.8163, 0.3903], ["C", "2i", 0.3316, 0.9572, 0.2409], ["C", "2i", 0.34, 0.6345, 0.0206], ["C", "2i", 0.3719, 0.5913, 0.1282], ["C", "2i", 0.4101, 0.9191, 0.3443], ["C", "2i", 0.4161, 0.3586, 0.804], ["C", "2i", 0.4768, 0.2762, 0.0159], ["O", "2i", 0.0614, 0.6108, 0.7596], ["O", "2i", 0.135, 0.1905, 0.1799], ["O", "2i", 0.1576, 0.8295, 0.6768], ["O", "2i", 0.2586, 0.945, 0.9631], ["S", "2i", 0.0083, 0.2655, 0.272], ["F", "2i", 0.1858, 0.4427, 0.4771], ["F", "2i", 0.3038, 0.2415, 0.4452], ["F", "2i", 0.4337, 0.4071, 0.3478]], "relaxed_in": "r²SCAN+rVV10", "before_relaxation": {"source": "a measured one from the Crystallography Open Database", "space_group": "P-1", "cell": {"a": 6.029, "b": 10.031, "c": 11.462, "alpha": 102.13, "beta": 92.66, "gamma": 102.87}, "sites": [["N", "2i", 0.1156, 0.9039, 0.1822], ["N", "2i", 0.2743, 0.2216, 0.9523], ["H", "2i", 0.0517, 0.3173, 0.6526], ["H", "2i", 0.1987, 0.6049, 0.9705], ["H", "2i", 0.2552, 0.5318, 0.1476], ["H", "2i", 0.3061, 0.7924, 0.4517], ["H", "2i", 0.3938, 0.3844, 0.7391], ["H", "2i", 0.4251, 0.0287, 0.2107], ["H", "2i", 0.448, 0.0364, 0.6217], ["H", "2i", 0.4991, 0.7553, 0.9115], ["U", "1a", 0, 0, 0], ["C", "2i", 0.0199, 0.1993, 0.7783], ["C", "2i", 0.0459, 0.7546, 0.322], ["C", "2i", 0.2451, 0.2624, 0.849], ["C", "2i", 0.2462, 0.3431, 0.3899], ["C", "2i", 0.2603, 0.8185, 0.3829], ["C", "2i", 0.3273, 0.9604, 0.2399], ["C", "2i", 0.3386, 0.6363, 0.0171], ["C", "2i", 0.3724, 0.5937, 0.1226], ["C", "2i", 0.4058, 0.9216, 0.3404], ["C", "2i", 0.419, 0.3563, 0.8099], ["C", "2i", 0.4795, 0.2723, 0.0171], ["O", "2i", 0.0518, 0.6222, 0.7643], ["O", "2i", 0.138, 0.1861, 0.1808], ["O", "2i", 0.1512, 0.8283, 0.6779], ["O", "2i", 0.2539, 0.9498, 0.9647], ["S", "2i", 0.0138, 0.2612, 0.2702], ["F", "2i", 0.1756, 0.4296, 0.477], ["F", "2i", 0.3148, 0.2489, 0.4377], ["F", "2i", 0.4249, 0.4172, 0.348]]}}, "values": {"formation_energy_eV_per_atom": -0.614, "energy_above_hull_meV_per_atom": 299, "cohesive_energy_eV_per_atom": 5.13, "band_gap_eV": 2.03, "gap_is_direct": true, "least_direct_gap_eV": 2.03, "density_g_per_cm3": 2.34, "volume_Å3_per_atom": 10.6, "magnetic_order": "none", "formation_energy_with_spin_orbit_eV_per_atom": -0.615, "band_gap_with_spin_orbit_eV": 1.83, "least_direct_gap_with_spin_orbit_eV": 1.83, "covalent_groups_of_non_metals_per_formula_unit": {"C10H8N2": 2, "CF3O3S": 2}, "dimensions_of_bonding": 0, "is_polar": false, "nearest_neighbours_Å": {"H–C": 1.08, "C–F": 1.34, "N–C": 1.34, "O–S": 1.44, "U–O": 1.77}, "neighbours": {"N1 and N2": "2 C at 1.34 to 1.35 Å (118 to 119° apart) and 1 U at 2.60 to 2.63 Å", "H1, H2, H3, H4, H5, H6, H7 and H8": "1 C at 1.08 Å", "U": "4 O (2 at 1.77 and 2 at 2.44 Å, the nearest two 180° apart) and 4 N (2 at 2.60 and 2 at 2.63 Å)", "C1 and C3": "1 N at 1.35 Å and 2 C at 1.39 to 1.47 Å", "C2, C5, C7, C8, C9 and C10": "1 H at 1.08 Å and 2 C at 1.38 to 1.39 Å (C–C–C 119 to 120°)", "C4": "3 F at 1.34 Å and 1 S at 1.85 Å", "C6 and C11": "1 H at 1.08 Å, 1 N at 1.34 Å and 1 C at 1.39 Å (N–C–C 123°)", "O1 and O3": "1 S at 1.44 Å", "O2": "1 S at 1.48 Å and 1 U at 2.44 Å", "O4": "1 U at 1.77 Å", "S": "3 O (2 at 1.44 and 1 at 1.48 Å) and 1 C at 1.85 Å", "F1, F2 and F3": "1 C at 1.34 Å"}, "lowest_mixture_of_other_formulas": [{"formula": "C", "share_of_atoms": 0.314}, {"formula": "NH4HCO3", "space_group": "Pccn", "share_of_atoms": 0.311, "formation_energy_eV_per_atom": -0.965, "structure_is_from": "the Materials Project"}, {"formula": "NH4HF2", "space_group": "Pmna", "share_of_atoms": 0.136, "formation_energy_eV_per_atom": -1.183, "structure_is_from": "the Materials Project"}, {"formula": "U3F12·H2O", "space_group": "Cm", "share_of_atoms": 0.102, "formation_energy_eV_per_atom": -3.551, "structure_is_from": "the Materials Project"}, {"formula": "C3H3O3N3", "space_group": "C2/c", "share_of_atoms": 0.079, "formation_energy_eV_per_atom": -0.711, "structure_is_from": "the Materials Project"}, {"formula": "S", "share_of_atoms": 0.034}, {"formula": "CO2", "space_group": "Pa-3", "share_of_atoms": 0.025, "formation_energy_eV_per_atom": -1.384, "structure_is_from": "the Materials Project"}], "energy_above_that_mixture_meV_per_atom": 299}, "measured": ["Measured at 123 K: a = 6.029 Å, b = 10.031 Å, c = 11.462 Å, α = 102.13°, β = 92.66° and γ = 102.87° (Chemical communications (Cambridge, England), 2003; COD 7103743). The relaxed volume is 4.9% smaller. In the measured cell, the relaxed fractional coordinates put every atom but H within 0.15 Å of its measured place, and every H within 0.27 Å. A measured place of H is often rough, above all where it was found with X-rays, which hardly see H and put it too near the atom that it is bonded to."], "notes_on_the_results": {"notes": ["DFT reaches this structure both by itself and after a learned potential has taken the relaxation's first steps. No distortion of lower symmetry was looked for, except any that an order of spins or orbitals brings, so the crystal may be unstable against one.", "Through its 4 N and 4 O, U shares corners with 2 S. Through its 3 O, S shares a corner with 1 U. That count leaves out C and F.", "The strongest bonds, judged by their lengths, form separate UC₂₂O₈N₄H₁₆S₂F₆ groups, and the shortest contact between those is H–O at 2.30 Å. Between atoms other than H it is F–F at 2.69 Å.", "The formation energy is relative to N₂ molecules, H₂ molecules, α-U, graphite, O₂ molecules, orthorhombic S₈ and F₂ molecules.", "No moments survive from a start with parallel spins.", "The band gap is direct, at the zone-boundary point k = (0, 0, 0.5). The conduction bands are as low at Γ, to within 0.01 eV. Here k is in the reciprocal axes of the conventional cell."]}, "run_times": {"relaxation_and_ground_state": ["The learned potential PET-OMat, first guess at the structure, which DFT may not use (59 atoms): 25 s on 4 vCPUs (Intel Xeon).", "r²SCAN+rVV10 single point, 3 runs (59 atoms): from 15 s (12 k-points) to 19 s (16 k-points, spin-polarised) on 16 vCPUs, summing to 52 s.", "r²SCAN+rVV10 relaxation, 6 runs (59 atoms): from 70 s (12 k-points, 3 steps) to 10 min (16 k-points, 20 steps) on 16 vCPUs, summing to 25 min.", "r²SCAN+rVV10 single point with band energies, 2 runs (59 atoms, 16 k-points): 18 s (bands at 30 k-points) and 40 s (bands at 81 k-points) on 16 vCPUs (AMD EPYC).", "r²SCAN+rVV10+SOC single point with band energies, 2 runs (59 atoms, 12 k-points): 31 s (with a search for the band edges over many further k-points) and 35 s (bands at 11 k-points) on 16 vCPUs (AMD EPYC).", "Together these used 7.6 vCPU-hours."]}}